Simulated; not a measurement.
{"formula": "V2Sb(PO4)3", "space_group": "C2/c", "property": "altermagnetism and spin splitting", "method": {"name": "r²SCAN+U (U = 1 eV on V)", "program": "dft", "known_error": "Its classing of a given order agreed with a second analysis for all 137 antiferromagnets in our tests, so it is as sure as the calculated order and structure."}, "notes": ["These values belong to the calculated collinear order, which may well not be the real one, and another order would have others.", "The values leave out spin–orbit coupling.", "The remaining notes are on the crystal's structure and ground state.", "In our tests on oxides, the gap in r²SCAN with a U missed measured ones by 0.5 eV on average, and was about as often too wide as too narrow.", "r²SCAN+U can choose the wrong magnetic order, or give one to a crystal that really has none.", "With a U, an order of the d orbitals can distort a crystal far more than it really does."], "caution": "Some of these results are doubtful; see the notes after them.", "values": {"is_altermagnet": false, "largest_spin_moment_within_a_sphere_μB": 1.51, "best_other_order_less_best_altermagnet_meV_per_magnetic_atom": -0.4}, "structure": {"cell": {"a": 14.891, "b": 8.585, "c": 8.84, "beta": 124.84}, "sites": [["V", "8f", 0.1029, 0.249, 0.5612], ["Sb", "4c", 0.25, 0.25, 0], ["P", "4e", 0, 0.9611, 0.25], ["P", "8f", 0.1445, 0.3948, 0.2492], ["O", "8f", 0.0413, 0.3418, 0.0692], ["O", "8f", 0.0603, 0.0551, 0.4266], ["O", "8f", 0.0871, 0.146, 0.7587], ["O", "8f", 0.152, 0.3542, 0.4215], ["O", "8f", 0.1584, 0.4246, 0.7521], ["O", "8f", 0.2405, 0.3224, 0.2481]], "relaxed_in": "r²SCAN+U (U = 1 eV on V)", "starting_structure": "a calculated one from the Materials Project"}, "ground_state": {"method": "r²SCAN+U", "program": "dft", "energy_above_hull_meV_per_atom": 59, "magnetic_order": "antiferromagnetic"}, "notes_on_the_results": {"notes": ["In the calculated order, spins are opposed in all of the V–V pairs at 4.52 Å and in all at 5.01 Å. The real crystal's pattern can be another.", "It isn't an altermagnet, since an inversion takes one spin's atoms to the other's, which makes the two spins' bands the same at every k-point. Of the orders that were searched, the best altermagnet lies within 0.5 meV per V of it, which is too close to rank. That compares the best order of each sort on the structure and k-points of the search's rougher runs, and so leaves out what each gains by relaxing.", "The remaining notes are on the crystal's structure and ground state.", "The crystal's relaxation began in space group R-3c with 36 atoms in the primitive cell, and didn't keep that symmetry."]}}